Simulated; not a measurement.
{"formula": "Mg3Fe2Si3O12", "space_group": "Ia-3d", "property": "Bader charges", "method": {"name": "r²SCAN+U (U = 2.5 eV on Fe), with Bader's analysis of the density", "program": "our DFT code", "known_error": "In our tests on over 100 crystals, our DFT code's and VASP's mean charges of an element differed by 0.01 e in the median, and by about 0.3 e at most, in perchlorates, where our DFT code's match a calculation with all the electrons."}, "notes": ["A Bader charge is not an oxidation state: in a salt it's usually smaller, and in an alloy it also counts how the atoms share the space.", "Our own script averages the atoms' charges, and gives any maximum of the density on a bond between two like atoms of a non-metal or metalloid to those atoms.", "The remaining notes are on the crystal's structure and ground state.", "In our tests on oxides, the gap in r²SCAN with a U missed measured ones by 0.5 eV on average, and was about as often too wide as too narrow.", "r²SCAN+U can choose the wrong magnetic order, or give one to a crystal that really has none."], "values": {"mean_charges_e": {"Mg": 1.79, "Fe": 2.0, "Si": 3.3, "O": -1.61}, "mean_basin_volumes_Å3": {"Mg": 5.1, "Fe": 7.1, "Si": 2.8, "O": 13.4}}, "structure": {"cell": {"a": 11.67}, "sites": [["Mg", "24c", 0.125, 0, 0.25], ["Fe", "16a", 0, 0, 0], ["Si", "24d", 0.375, 0, 0.25], ["O", "96h", 0.0343, 0.0551, 0.6581]], "relaxed_in": "r²SCAN+U (U = 2.5 eV on Fe)", "starting_structure": "a calculated one from the Materials Project"}, "ground_state": {"method": "r²SCAN+U", "program": "our DFT code", "energy_above_hull_meV_per_atom": 70, "magnetic_order": "antiferromagnetic"}, "run_times": {"this_property": ["Our DFT code, r²SCAN+U single point with Bader charges (80 atoms, 4×4×4 k-mesh, spin-polarised): 2.9 min on 16 vCPUs (Intel Xeon)."]}}